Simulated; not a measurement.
{"formula": "Mn2Ni3Si", "space_group": "P6_3/mmc", "property": "orbital make-up of the electronic states", "method": {"name": "r²SCAN, with Löwdin's projections of the states", "program": "our DFT code", "known_error": "In our tests on 61 crystals, our DFT code and VASP agreed within 0.05 eV on a centre and 1 point on a share nine times in ten, but another choice of orbitals often changes a share by 10 to 60% of itself, and typically moves a centre by 0.1 eV, or by 0.3 for an early metal's d and 0.7 for a metal's p."}, "notes": ["Our DFT code projects the states on free atoms' orbitals, made orthogonal by Löwdin's method, and our own script averages over energy, so counts and shares are approximate.", "A shell's centre is the mean energy of the middle 80% of its filled states, over all its element's atoms, and its marks are the means around their 10% and 90% points. Its count includes its share of the bonds, so a formally empty shell has one too.", "Energies are from the Fermi level, and states are counted down to −12 eV, or −17 for Si 3p. A shell may have gaps between its marks, so its centre is a mean and needn't be a level. Weight in a distant band can pull a mark far out, and the centre too.", "Densities of states are of both spins, and are converged to about 5%, except beside narrow peaks and in dips. Those at the Fermi level are averaged over about 0.1 eV, so beside a steep edge they take in its tail.", "The rest of the states lies in shells that aren't named, such as most elements' outer s, or in no orbital, as between the atoms. Most metals' empty p shells aren't projected on, so their neighbours' counts and shares take in part of that weight.", "The remaining notes are on the crystal's structure and ground state.", "r²SCAN can give a metal moments that are too large, or that the real one lacks, and can choose the wrong order.", "r²SCAN's large moments on Mn made several metals' volumes over 5% too large in our tests."], "values": {"filled_shells": {"Mn 3d": {"electrons_per_atom": 5.5, "centre_eV": -3.11, "lower_mark_eV": -4.6, "upper_mark_eV": -1.2}, "Ni 3d": {"electrons_per_atom": 8.9, "centre_eV": -2.21, "lower_mark_eV": -4.1, "upper_mark_eV": -0.9}, "Si 3p": {"electrons_per_atom": 3.3, "centre_eV": -4.57, "lower_mark_eV": -6.8, "upper_mark_eV": -1.1}}, "states_at_the_fermi_level_per_eV_per_atom": 0.55, "mean_states_per_eV_per_atom_in_ranges_from_the_fermi_level": {"−1.5 to 0 eV": 1.33, "−0.3 to 0 eV": 0.72, "0 to 0.3 eV": 0.5, "0 to 1.5 eV": 0.49}, "shares_at_the_fermi_level_percent": {"Ni 3d": 47, "Mn 3d": 21, "Si 3p": 13, "the rest": 19}, "states_at_the_fermi_level_per_eV_per_atom_of_its_element": {"Mn 3d": 0.34, "Ni 3d": 0.52, "Si 3p": 0.41}}, "structure": {"cell": {"a": 4.761, "c": 7.286}, "sites": [["Mn", "4f", "1/3", "2/3", 0.0655], ["Ni", "6h", 0.8298, 0.6596, 0.25], ["Si", "2a", 0, 0, 0]], "relaxed_in": "r²SCAN", "starting_structure": "a calculated one from the Alexandria database"}, "ground_state": {"method": "r²SCAN", "program": "our DFT code", "energy_above_hull_meV_per_atom": 3, "magnetic_order": "antiferromagnetic"}, "notes_on_the_results": {"notes": ["Within 1.5 eV of the Fermi level the density of states, per eV and atom and averaged over about 0.1 eV, is highest (2.82) at −1.20 eV. It stays above half of that from −1.83 to −0.93 eV, which reaches beyond those 1.5 eV. Within 1.5 eV of the Fermi level it is lowest (0.24) at +0.90 eV."]}, "run_times": {"this_property": ["Our DFT code, r²SCAN single point with density of states (12 atoms, 405 k-points, 2,304-point k-mesh for the density of states, spin-polarised): 54 s on 16 vCPUs (AMD EPYC)."]}}